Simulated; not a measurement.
{"formula": "Sr2PdZn2", "space_group": "C2/m", "property": "relaxed structure and formation energy", "method": {"name": "r²SCAN", "program": "dft", "known_error": "On alloys and other crystals with few anions or none in our tests, it missed measured formation enthalpies by 0.05 eV per atom and volumes by 1.5% on average. Its competing phases and elements may have used any of our builds. Put on one zero, their energies agreed within 0.13 meV per atom in nine of ten, but about one magnetic run in fifty ended in another state."}, "notes": ["A learned potential took the relaxation's first steps, and DFT finished it. No distortion of lower symmetry was looked for, except any that an order of spins or orbitals brings, so the crystal may be unstable against one.", "The hull is built from a list of measured and predicted phases of these elements, in the same method. Most of those were relaxed by a learned potential and then loosely by DFT, which in a few left the potential's cell as it was.", "In our tests the cohesive energies of 22 transition metals missed by 0.4 eV per atom on average, and a compound carries its elements' errors in proportion.", "The states at the Fermi level are averaged over about 0.1 eV.", "A label such as Sr1 counts that element's sites, in the structure's order.", "The formation energy is relative to fcc Sr (ferromagnetic in r²SCAN, unlike the real metal; the moments lower that metal by about 8 meV per Sr atom), fcc Pd (ferromagnetic in r²SCAN, unlike the real metal; the moments lower that metal by about 10 meV per Pd atom) and hcp Zn.", "Our list of phases has no other structure of this formula, so none was compared."], "structure": {"cell": {"a": 11.403, "b": 4.429, "c": 11.43, "beta": 115.15}, "sites": [["Sr", "4i", 0.0005, 0, 0.3392], ["Sr", "4i", 0.1956, 0, 0.1199], ["Pd", "4i", 0.2936, 0, 0.6654], ["Zn", "4i", 0.315, 0, 0.4446], ["Zn", "4i", 0.4953, 0, 0.1148]], "relaxed_in": "r²SCAN", "before_relaxation": {"source": "a calculated one from the Alexandria database", "space_group": "C2/m", "cell": {"a": 11.501, "b": 4.404, "c": 11.561, "beta": 114.56}, "sites": [["Sr", "4i", 0.0002, 0, 0.3384], ["Sr", "4i", 0.1955, 0, 0.1195], ["Pd", "4i", 0.2947, 0, 0.669], ["Zn", "4i", 0.3188, 0, 0.4457], ["Zn", "4i", 0.4913, 0, 0.1144]]}}, "values": {"formation_energy_eV_per_atom": -0.422, "energy_above_hull_meV_per_atom": 8, "cohesive_energy_eV_per_atom": 2.55, "band_gap_eV": 0.0, "states_at_fermi_level_per_eV_per_atom": 0.59, "unenhanced_sommerfeld_coefficient_mJ_per_K2_per_mol_of_atoms": 1.39, "density_g_per_cm3": 5.24, "volume_Å3_per_atom": 26.13, "magnetic_order": "none", "dimensions_of_bonding": 3, "is_polar": false, "nearest_neighbours_Å": {"Pd–Zn": 2.59, "Sr–Zn": 3.16, "Sr–Pd": 3.24}, "neighbours": {"Sr1": "3 Pd (2 at 3.24 and 1 at 3.33 Å), 7 Zn at 3.26 to 3.60 Å and 4 Sr (1 at 3.68, 2 at 3.98 and 1 at 4.00 Å) [1 more Pd at 3.81 Å]", "Sr2": "6 Zn at 3.16 to 3.45 Å, 2 Pd at 3.27 Å and 6 Sr at 3.98 to 4.13 Å", "Pd": "4 Zn (2 at 2.59 and 2 at 2.64 Å) and 5 Sr (2 at 3.24, 2 at 3.27 and 1 at 3.33 Å)", "Zn1": "3 Pd (2 at 2.59 and 1 at 2.64 Å), 2 Zn at 3.21 Å and 6 Sr at 3.26 to 3.60 Å", "Zn2": "1 Pd at 2.64 Å, 1 Zn at 2.67 Å (Pd–Zn–Zn 122°) and 7 Sr at 3.16 to 3.45 Å"}, "lowest_mixture_of_other_formulas": [{"formula": "Sr2PdZn", "space_group": "Amm2", "share_of_atoms": 0.4, "formation_energy_eV_per_atom": -0.461, "structure_is_from": "our own calculations"}, {"formula": "SrZn2", "space_group": "Imma", "share_of_atoms": 0.3, "formation_energy_eV_per_atom": -0.246, "structure_is_from": "the Materials Project"}, {"formula": "SrPdZn", "space_group": "P6_3/mmc", "share_of_atoms": 0.3, "formation_energy_eV_per_atom": -0.573, "structure_is_from": "Alexandria"}], "energy_above_that_mixture_meV_per_atom": 8}, "notes_on_the_results": {"notes": ["The relaxed crystal is itself among the listed phases, one from Alexandria.", "No lower state came from starting with parallel spins."]}, "run_times": {"relaxation_and_ground_state": ["The learned potential PET-MAD, first guess at the structure, which DFT may not use (10 atoms): 15 s on 4 vCPUs (AMD EPYC).", "r²SCAN single point, 2 runs (10 atoms): 17 s (135 k-points, light settings) and 32 s (40 k-points, spin-polarised) on 4 vCPUs (AMD EPYC).", "r²SCAN single point, 3 runs (10 atoms): from 10 s (135 k-points, spin-polarised, light settings) to 15 s (400 k-points) on 16 vCPUs (AMD EPYC), summing to 36 s.", "r²SCAN relaxation (10 atoms, 180 k-points, 6 steps): 16 s on 16 vCPUs (AMD EPYC).", "r²SCAN single point with band energies (10 atoms, 200 k-points, bands at 278 k-points): 24 s on 16 vCPUs (AMD EPYC).", "Together these used 25 vCPU-minutes."]}}